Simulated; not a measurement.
{"formula": "Fe9Ti3O16", "space_group": "Pnnm", "property": "relaxed structure and formation energy", "method": {"name": "r²SCAN+U (U = 2.5 eV on Fe and 1.4 eV on Ti)", "program": "dft", "known_error": "On oxides and halides with a U in our tests, it missed measured formation enthalpies by 0.03 eV per atom and volumes by 1% on average. Its competing phases and elements may have used any of our builds. Put on one zero, their energies agreed within 0.13 meV per atom in nine of ten, but about one magnetic run in fifty ended in another state."}, "notes": ["A learned potential took the relaxation's first steps, and DFT finished it. No distortion of lower symmetry was looked for, except any that an order of spins or orbitals brings, so the crystal may be unstable against one.", "The hull is built from a list of measured and predicted phases of these elements, in the same method. Most of those were relaxed by a learned potential and then loosely by DFT, which in a few left the potential's cell as it was.", "The energies of the metals with a U, and of O₂, F₂ and Cl₂, each have a shift that is fitted to measured formation enthalpies.", "A label such as Fe1 counts that element's sites, in the structure's order.", "The formation energy is relative to Fe's fitted energy, Ti's fitted energy and O₂'s fitted energy.", "Our list of phases has no other structure of this formula, so none was compared.", "The relaxed crystal is itself among the listed phases, one from the Materials Project.", "In our tests on oxides, the gap in r²SCAN with a U missed measured ones by 0.5 eV on average, and was about as often too wide as too narrow.", "r²SCAN+U can choose the wrong magnetic order, or give one to a crystal that really has none."], "caution": "Some of these results are doubtful; see the notes after them.", "structure": {"cell": {"a": 8.637, "b": 11.988, "c": 5.984}, "sites": [["Fe", "2a", 0, 0, 0], ["Fe", "4g", 0.3692, 0.118, 0], ["Fe", "4g", 0.3631, 0.6288, 0], ["Fe", "8h", 0.2438, 0.8754, 0.2505], ["Ti", "2c", 0, 0.5, 0], ["Ti", "4g", 0.005, 0.2465, 0], ["O", "4g", 0.225, 0.7495, 0], ["O", "4g", 0.2292, 0.2588, 0], ["O", "4g", 0.2331, 0.5023, 0], ["O", "4g", 0.2317, 0.9885, 0], ["O", "8h", -0.0042, 0.6224, 0.2192], ["O", "8h", 0.0074, 0.1378, 0.242]], "relaxed_in": "r²SCAN+U (U = 2.5 eV on Fe and 1.4 eV on Ti)", "before_relaxation": {"source": "a calculated one from the Materials Project", "space_group": "Pnnm", "cell": {"a": 8.645, "b": 12.191, "c": 6.129}, "sites": [["Fe", "2a", 0, 0, 0], ["Fe", "4g", 0.3659, 0.1242, 0], ["Fe", "4g", 0.3682, 0.6276, 0], ["Fe", "8h", 0.2486, 0.876, 0.2493], ["Ti", "2c", 0, 0.5, 0], ["Ti", "4g", 0.0006, 0.2479, 0], ["O", "4g", 0.2272, 0.7482, 0], ["O", "4g", 0.2292, 0.2625, 0], ["O", "4g", 0.2343, 0.5021, 0], ["O", "4g", 0.2359, 0.9863, 0], ["O", "8h", 0.0011, 0.622, 0.216], ["O", "8h", 0.0066, 0.1404, 0.2393]]}}, "values": {"formation_energy_eV_per_atom": -2.098, "energy_above_hull_meV_per_atom": 13, "band_gap_eV": 0.98, "gap_is_direct": false, "least_direct_gap_eV": 1.03, "density_g_per_cm3": 4.84, "volume_Å3_per_atom": 11.06, "magnetic_order": "ferrimagnetic", "kind_of_order_is_decided_in_this_method": true, "net_moment_μB_per_formula_unit": 2.0, "dimensions_of_bonding": 3, "is_polar": false, "nearest_neighbours_Å": {"Fe–O": 1.88, "Ti–O": 1.94}, "neighbours": {"Fe1 and Fe4": "6 O at 2.01 to 2.20 Å [FeO₆ octahedron, angles 81 to 99°]", "Fe2": "4 O (1 at 1.95, 2 at 2.05 and 1 at 2.08 Å) [FeO₄ tetrahedron]", "Fe3": "4 O (1 at 1.88, 1 at 1.89 and 2 at 1.91 Å) [FeO₄ tetrahedron, angles 104 to 113°]", "Ti1 and Ti2": "6 O at 1.94 to 2.05 Å [TiO₆ octahedron, angles 80 to 96°]", "O1 and O3": "3 Fe (1 at 1.88 to 1.89 and 2 at 2.13 to 2.14 Å) and 1 Ti at 1.99 to 2.01 Å", "O2": "1 Ti at 1.94 Å and 3 Fe (2 at 2.06 and 1 at 2.08 Å)", "O4": "4 Fe (1 at 1.95, 1 at 2.01 and 2 at 2.02 Å)", "O5": "2 Ti at 1.97 and 2.05 Å and 2 Fe at 2.05 and 2.18 Å", "O6": "3 Fe (1 at 1.91, 1 at 2.18 and 1 at 2.20 Å) and 1 Ti at 1.95 Å"}, "shortest_distances_of_other_pairs_Å": {"Fe–Ti": 2.95, "Fe–Fe": 2.99, "Ti–Ti": 3.04}, "lowest_mixture_of_other_formulas": [{"formula": "FeTiO3", "space_group": "P-1", "share_of_atoms": 0.536, "formation_energy_eV_per_atom": -2.592, "structure_is_from": "the Materials Project"}, {"formula": "Fe3O4", "space_group": "Imma", "share_of_atoms": 0.438, "formation_energy_eV_per_atom": -1.65, "structure_is_from": "the Materials Project"}, {"formula": "Fe", "share_of_atoms": 0.027}], "energy_above_that_mixture_meV_per_atom": 13}, "notes_on_the_results": {"notes": ["Through its 4 to 6 O, each Fe shares edges with 0 to 4 Fe and 0 to 3 Ti, and corners with 6 to 8 Fe (Fe–O–Fe 119 to 124°) and 0 to 5 Ti. Through its 6 O, Ti1 shares edges with 4 Fe and 2 Ti, and corners with 6 Fe. Through its 6 O, Ti2 shares edges with 5 Fe and 1 Ti, and corners with 6 Fe.", "The lowest calculated mixture of competing phases rests on the fitted energy of Fe, with which that metal's compounds are usually off by 0.1 eV for each of its atoms, and seldom by over 0.3. Alloys and other metal-rich compounds of Fe are left out in r²SCAN+U, and one of them might lower the mixture.", "Occupations of the d shells' natural orbitals, out of 1 for each spin, with U = 2.5 eV on Fe and 1.4 eV on Ti: Fe1, majority 1.00 × 2, 0.99 × 2, 0.98 and minority 0.94, 0.16, 0.09, 0.05 × 2; Fe2, majority 1.00 × 2, 0.99 × 3 and minority 0.97, 0.10, 0.08, 0.06, 0.05; Fe3, majority 1.00 × 2, 0.99 × 3 and minority 0.23, 0.20, 0.19, 0.13, 0.12; Fe4, majority 1.00 × 2, 0.99, 0.98 × 2 and minority 0.96, 0.15, 0.09, 0.04 × 2. Other sites are left out.", "The electrons with a U may settle in several states, and this is the lowest that a search found in this cell.", "The band gap is indirect, from Γ to the zone-boundary point k = (0, 0.5, 0.5). Both edges of the gap belong to the majority spin. The least direct gap within one spin lies at Γ. Here k is in the reciprocal axes of the conventional cell."]}, "run_times": {"relaxation_and_ground_state": ["The learned potential PET-OMat, first guess at the structure, which DFT may not use (56 atoms): 8 s on 4 vCPUs (AMD EPYC).", "r²SCAN+U single point, 94 runs (spin-polarised): from 19 s (56 atoms, 16 k-points, light settings) to 2.7 min (112 atoms, 12 k-points, light settings) on 16 vCPUs (Intel Xeon), summing to 84 min.", "r²SCAN+U single point (56 atoms, 16 k-points, light settings): 28 s on 4 vCPUs (Intel Xeon).", "r²SCAN+U search for the lowest filling of the orbitals (56 atoms, 4 k-points, spin-polarised, light settings): 4.8 min on 16 vCPUs (Intel Xeon).", "r²SCAN+U search for the lowest filling of the orbitals (56 atoms, 4 k-points, spin-polarised, light settings): 1.8 min on 4 vCPUs (Intel Xeon).", "r²SCAN+U relaxation, 3 runs (spin-polarised): from 92 s (56 atoms, 16 k-points, 8 steps) to 4.5 min (112 atoms, 12 k-points, 8 steps) on 16 vCPUs (Intel Xeon), summing to 9.3 min.", "r²SCAN+U single point with band energies, 2 runs (56 atoms, 80 k-points, spin-polarised): 2.2 min (bands at 21 k-points) and 2.9 min (bands at 70 k-points) on 16 vCPUs (Intel Xeon).", "Together these used 28 vCPU-hours."]}}